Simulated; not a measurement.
{"material": "amorphous Y₀.₉Nb₀.₁O₀.₉₇N₀.₄₂ on GaN", "family": "amorphous insulators on GaN and silicon carbide", "design": {"channel": "GaN", "host": "Y", "guest": "Nb", "share": 0.1, "nitrogen": 0.3}, "what": "one periodic stack of partly crystallised Y₀.₉Nb₀.₁O₀.₉₇N₀.₄₂ and GaN(0001), with two interfaces", "formula": "Ga120Nb4Y38H18N140O46", "method": "Quenched from the melt with the learned potential PET-MAD, and partly relaxed in r²SCAN with the channel's inner planes held. The barriers use this stack's line-up, HSE06 edges for the channel, and dielectric-dependent PBE0 edges for the vibrating glass. The channel is two mirrored halves, whose backs are capped with hydrogen and face each other across a gap.", "check_against_measurements": {"summary": "Barriers for holes were compared with 18 photoemission values from three groups, mostly of simple oxides on GaN. A change of insulator within one group's values was 0.63 eV off, against 1.03 eV for predicting no change, but among the metal oxides alone it was hardly better than predicting no change. Barriers for electrons failed the same check (1.6 eV off, no better than no change), and oxynitrides, the interface's own dipole and the other properties are unchecked.", "properties": {"barrier for holes": {"bar": "missed, with an error in a change of 0.63 eV, where 0.5 was allowed and predicting no change gives 1.03", "least_change_taken_as_resolved": "0.65 eV"}}, "failed": {"barrier for electrons": "an error in a change of 1.63 eV, against a bar of 0.50 and 1.60 for predicting no change"}}, "known_limit": "Against 12 measured cases on GaN and SiC, ten of this method's conduction edges were within about 0.8 eV, as often high as low. MgO's was about 3 eV too low, and that of an oxide of Al and Ti 1.5 eV too high. So a change in the barrier for electrons between insulators was no better than predicting none.", "caveats": ["By our own rule, a cell is partly crystallised if its cations' strongest Bragg peak is over half a perfect crystal's. Glassy ones have 0.15 to 0.4 of it, and some lie between.", "The hybrid's gaps of these glasses can miss those of real films by about 2 eV either way. Silica's is 9.9 eV against a measured 8.9 (Afanas'ev and Stesmans, 2000), and MgO's barriers on GaN are 2.3 eV for holes and 0.1 for electrons, against a measured 1.2 and 2.8 (Supardan and colleagues, 2019)."], "quench_ps": 13.8, "partly_crystallised": true, "strongest_bragg_peak_of_the_cations": 0.713, "barriers_ev": {"electrons": 0.914, "holes": -0.102}, "r2scan_gap_at_one_k_point_ev": 1.786, "largest_force_left_ev_angstrom": 0.109, "structure_from_learned_potential": {"lattice_angstrom": [[9.567, 5.524, 0.0], [-9.567, 5.524, 0.0], [0.0, 0.0, 46.092]], "sites_fractional": [["Ga", 0.0091, 0.5089, 0.608], ["Ga", 0.1545, 0.8514, 0.6103], ["Ga", 0.0044, 0.9966, 0.6087], ["Ga", 0.1474, 0.3129, 0.6111], ["Ga", 0.3267, 0.6626, 0.6082], ["Ga", 0.3456, 0.1757, 0.6122], ["Ga", 0.4958, 0.513, 0.6087], ["Ga", 0.6786, 0.8414, 0.609], ["Ga", 0.4809, 0.9826, 0.611], ["Ga", 0.6718, 0.321, 0.6083], ["Ga", 0.8188, 0.65, 0.6088], ["Ga", 0.82, 0.1789, 0.6085], ["N", 0.1683, 0.6824, 0.5952], ["N", 0.3285, 0.0049, 0.5954], ["N", 0.1721, 0.1625, 0.5959], ["N", 0.3171, 0.4884, 0.5955], ["N", 0.5015, 0.8272, 0.5959], ["N", 0.5095, 0.3437, 0.5977], ["N", 0.6669, 0.6709, 0.5941], ["N", 0.8419, 0.0143, 0.5963], ["N", 0.6463, 0.1496, 0.5924], ["N", 0.8331, 0.4926, 0.595], ["N", 0.9813, 0.8229, 0.5937], ["N", 0.9957, 0.3353, 0.5948], ["Ga", 0.1672, 0.6697, 0.5527], ["Ga", 0.3332, 0.0009, 0.5531], ["Ga", 0.1683, 0.1666, 0.5529], ["Ga", 0.3306, 0.498, 0.5529], ["Ga", 0.5007, 0.8333, 0.553], ["Ga", 0.5009, 0.3342, 0.5535], ["Ga", 0.6672, 0.6676, 0.5521], ["Ga", 0.8348, 0.0022, 0.5528], ["Ga", 0.6639, 0.1641, 0.5513], ["Ga", 0.8335, 0.4991, 0.5522], ["Ga", 0.9981, 0.8318, 0.5519], ["Ga", 0.0001, 0.3336, 0.5525], ["N", 0.0, 0.5, 0.5385], ["N", 0.1667, 0.8333, 0.5385], ["N", 0.0, 0.0, 0.5385], ["N", 0.1667, 0.3333, 0.5385], ["N", 0.3333, 0.6667, 0.5385], ["N", 0.3333, 0.1667, 0.5385], ["N", 0.5, 0.5, 0.5385], ["N", 0.6667, 0.8333, 0.5385], ["N", 0.5, 0.0, 0.5385], ["N", 0.6667, 0.3333, 0.5385], ["N", 0.8333, 0.6667, 0.5385], ["N", 0.8333, 0.1667, 0.5385], ["Ga", 0.0, 0.5, 0.496], ["Ga", 0.1667, 0.8333, 0.496], ["Ga", 0.0, 0.0, 0.496], ["Ga", 0.1667, 0.3333, 0.496], ["Ga", 0.3333, 0.6667, 0.496], ["Ga", 0.3333, 0.1667, 0.496], ["Ga", 0.5, 0.5, 0.496], ["Ga", 0.6667, 0.8333, 0.496], ["Ga", 0.5, 0.0, 0.496], ["Ga", 0.6667, 0.3333, 0.496], ["Ga", 0.8333, 0.6667, 0.496], ["Ga", 0.8333, 0.1667, 0.496], ["N", 0.1667, 0.6667, 0.4821], ["N", 0.3333, 1.0, 0.4821], ["N", 0.1667, 0.1667, 0.4821], ["N", 0.3333, 0.5, 0.4821], ["N", 0.5, 0.8333, 0.4821], ["N", 0.5, 0.3333, 0.4821], ["N", 0.6667, 0.6667, 0.4821], ["N", 0.8333, 1.0, 0.4821], ["N", 0.6667, 0.1667, 0.4821], ["N", 0.8333, 0.5, 0.4821], ["N", 0.0, 0.8333, 0.4821], ["N", 1.0, 0.3333, 0.4821], ["Ga", 0.1667, 0.6667, 0.4397], ["Ga", 0.3333, 1.0, 0.4397], ["Ga", 0.1667, 0.1667, 0.4397], ["Ga", 0.3333, 0.5, 0.4397], ["Ga", 0.5, 0.8333, 0.4397], ["Ga", 0.5, 0.3333, 0.4397], ["Ga", 0.6667, 0.6667, 0.4397], ["Ga", 0.8333, 1.0, 0.4397], ["Ga", 0.6667, 0.1667, 0.4397], ["Ga", 0.8333, 0.5, 0.4397], ["Ga", 0.0, 0.8333, 0.4397], ["Ga", 1.0, 0.3333, 0.4397], ["N", 0.0, 0.5, 0.4258], ["N", 0.1667, 0.8333, 0.4258], ["N", 0.0, 0.0, 0.4258], ["N", 0.1667, 0.3333, 0.4258], ["N", 0.3333, 0.6667, 0.4258], ["N", 0.3333, 0.1667, 0.4258], ["N", 0.5, 0.5, 0.4258], ["N", 0.6667, 0.8333, 0.4258], ["N", 0.5, 0.0, 0.4258], ["N", 0.6667, 0.3333, 0.4258], ["N", 0.8333, 0.6667, 0.4258], ["N", 0.8333, 0.1667, 0.4258], ["Ga", 0.0, 0.5, 0.3833], ["Ga", 0.1667, 0.8333, 0.3833], ["Ga", 0.0, 0.0, 0.3833], ["Ga", 0.1667, 0.3333, 0.3833], ["Ga", 0.3333, 0.6667, 0.3833], ["Ga", 0.3333, 0.1667, 0.3833], ["Ga", 0.5, 0.5, 0.3833], ["Ga", 0.6667, 0.8333, 0.3833], ["Ga", 0.5, 0.0, 0.3833], ["Ga", 0.6667, 0.3333, 0.3833], ["Ga", 0.8333, 0.6667, 0.3833], ["Ga", 0.8333, 0.1667, 0.3833], ["N", 0.1667, 0.6667, 0.3695], ["N", 0.3333, 1.0, 0.3695], ["N", 0.1667, 0.1667, 0.3695], ["N", 0.3333, 0.5, 0.3695], ["N", 0.5, 0.8333, 0.3695], ["N", 0.5, 0.3333, 0.3695], ["N", 0.6667, 0.6667, 0.3695], ["N", 0.8333, 1.0, 0.3695], ["N", 0.6667, 0.1667, 0.3695], ["N", 0.8333, 0.5, 0.3695], ["N", 0.0, 0.8333, 0.3695], ["N", 1.0, 0.3333, 0.3695], ["H", 0.3333, 1.0, 0.3473], ["H", 0.1667, 0.1667, 0.3473], ["H", 0.3333, 0.5, 0.3473], ["H", 0.5, 0.8333, 0.3473], ["H", 0.6667, 0.6667, 0.3473], ["H", 0.6667, 0.1667, 0.3473], ["H", 0.8333, 0.5, 0.3473], ["H", 0.0, 0.8333, 0.3473], ["H", 1.0, 0.3333, 0.3473], ["Ga", 0.0101, 0.505, 0.9972], ["Ga", 0.1737, 0.8309, 0.0009], ["Ga", 0.0081, 0.9961, 0.9951], ["Ga", 0.166, 0.3322, 0.0001], ["Ga", 0.3401, 0.6651, 1.0], ["Ga", 0.3406, 0.1642, 0.9994], ["Ga", 0.4924, 0.4845, 0.9982], ["Ga", 0.6745, 0.831, 0.9972], ["Ga", 0.5029, 0.9992, 0.0072], ["Ga", 0.6798, 0.3359, 0.996], ["Ga", 0.8362, 0.6674, 0.0103], ["Ga", 0.8351, 0.1583, 0.9991], ["N", 0.174, 0.6643, 0.0145], ["N", 0.3361, 0.9978, 0.0158], ["N", 0.1714, 0.165, 0.0124], ["N", 0.3356, 0.4981, 0.0141], ["N", 0.5082, 0.8329, 0.0132], ["N", 0.5094, 0.3299, 0.0133], ["N", 0.6623, 0.6591, 0.0132], ["N", 0.8399, 0.9939, 0.0129], ["N", 0.6714, 0.1667, 0.0133], ["N", 0.8424, 0.5015, 0.0142], ["N", 0.0074, 0.8336, 0.0147], ["N", 0.9968, 0.3323, 0.0132], ["Ga", 0.167, 0.6655, 0.0563], ["Ga", 0.3326, 0.0004, 0.0577], ["Ga", 0.1669, 0.1662, 0.0552], ["Ga", 0.3332, 0.4992, 0.0562], ["Ga", 0.5009, 0.8316, 0.0567], ["Ga", 0.5016, 0.333, 0.0555], ["Ga", 0.6629, 0.6655, 0.0568], ["Ga", 0.8348, 0.9992, 0.0552], ["Ga", 0.6693, 0.169, 0.0565], ["Ga", 0.8346, 0.4972, 0.057], ["Ga", 0.0035, 0.8369, 0.0573], ["Ga", 0.9997, 0.3336, 0.0556], ["N", 0.0, 0.5, 0.0702], ["N", 0.1667, 0.8333, 0.0702], ["N", 0.0, 0.0, 0.0702], ["N", 0.1667, 0.3333, 0.0702], ["N", 0.3333, 0.6667, 0.0702], ["N", 0.3333, 0.1667, 0.0702], ["N", 0.5, 0.5, 0.0702], ["N", 0.6667, 0.8333, 0.0702], ["N", 0.5, 0.0, 0.0702], ["N", 0.6667, 0.3333, 0.0702], ["N", 0.8333, 0.6667, 0.0702], ["N", 0.8333, 0.1667, 0.0702], ["Ga", 0.0, 0.5, 0.1127], ["Ga", 0.1667, 0.8333, 0.1127], ["Ga", 0.0, 0.0, 0.1127], ["Ga", 0.1667, 0.3333, 0.1127], ["Ga", 0.3333, 0.6667, 0.1127], ["Ga", 0.3333, 0.1667, 0.1127], ["Ga", 0.5, 0.5, 0.1127], ["Ga", 0.6667, 0.8333, 0.1127], ["Ga", 0.5, 0.0, 0.1127], ["Ga", 0.6667, 0.3333, 0.1127], ["Ga", 0.8333, 0.6667, 0.1127], ["Ga", 0.8333, 0.1667, 0.1127], ["N", 0.1667, 0.6667, 0.1266], ["N", 0.3333, 1.0, 0.1266], ["N", 0.1667, 0.1667, 0.1266], ["N", 0.3333, 0.5, 0.1266], ["N", 0.5, 0.8333, 0.1266], ["N", 0.5, 0.3333, 0.1266], ["N", 0.6667, 0.6667, 0.1266], ["N", 0.8333, 1.0, 0.1266], ["N", 0.6667, 0.1667, 0.1266], ["N", 0.8333, 0.5, 0.1266], ["N", 0.0, 0.8333, 0.1266], ["N", 1.0, 0.3333, 0.1266], ["Ga", 0.1667, 0.6667, 0.169], ["Ga", 0.3333, 1.0, 0.169], ["Ga", 0.1667, 0.1667, 0.169], ["Ga", 0.3333, 0.5, 0.169], ["Ga", 0.5, 0.8333, 0.169], ["Ga", 0.5, 0.3333, 0.169], ["Ga", 0.6667, 0.6667, 0.169], ["Ga", 0.8333, 1.0, 0.169], ["Ga", 0.6667, 0.1667, 0.169], ["Ga", 0.8333, 0.5, 0.169], ["Ga", 0.0, 0.8333, 0.169], ["Ga", 1.0, 0.3333, 0.169], ["N", 0.0, 0.5, 0.1829], ["N", 0.1667, 0.8333, 0.1829], ["N", 0.0, 0.0, 0.1829], ["N", 0.1667, 0.3333, 0.1829], ["N", 0.3333, 0.6667, 0.1829], ["N", 0.3333, 0.1667, 0.1829], ["N", 0.5, 0.5, 0.1829], ["N", 0.6667, 0.8333, 0.1829], ["N", 0.5, 0.0, 0.1829], ["N", 0.6667, 0.3333, 0.1829], ["N", 0.8333, 0.6667, 0.1829], ["N", 0.8333, 0.1667, 0.1829], ["Ga", 0.0, 0.5, 0.2254], ["Ga", 0.1667, 0.8333, 0.2254], ["Ga", 0.0, 0.0, 0.2254], ["Ga", 0.1667, 0.3333, 0.2254], ["Ga", 0.3333, 0.6667, 0.2254], ["Ga", 0.3333, 0.1667, 0.2254], ["Ga", 0.5, 0.5, 0.2254], ["Ga", 0.6667, 0.8333, 0.2254], ["Ga", 0.5, 0.0, 0.2254], ["Ga", 0.6667, 0.3333, 0.2254], ["Ga", 0.8333, 0.6667, 0.2254], ["Ga", 0.8333, 0.1667, 0.2254], ["N", 0.1667, 0.6667, 0.2393], ["N", 0.3333, 1.0, 0.2393], ["N", 0.1667, 0.1667, 0.2393], ["N", 0.3333, 0.5, 0.2393], ["N", 0.5, 0.8333, 0.2393], ["N", 0.5, 0.3333, 0.2393], ["N", 0.6667, 0.6667, 0.2393], ["N", 0.8333, 1.0, 0.2393], ["N", 0.6667, 0.1667, 0.2393], ["N", 0.8333, 0.5, 0.2393], ["N", 0.0, 0.8333, 0.2393], ["N", 1.0, 0.3333, 0.2393], ["H", 0.3333, 1.0, 0.2614], ["H", 0.1667, 0.1667, 0.2614], ["H", 0.3333, 0.5, 0.2614], ["H", 0.5, 0.8333, 0.2614], ["H", 0.6667, 0.6667, 0.2614], ["H", 0.6667, 0.1667, 0.2614], ["H", 0.8333, 0.5, 0.2614], ["H", 0.0, 0.8333, 0.2614], ["H", 1.0, 0.3333, 0.2614], ["N", 0.9801, 0.6474, 0.7034], ["N", 0.9321, 0.0327, 0.8392], ["Y", 0.8602, 0.1236, 0.7977], ["Y", 0.7534, 0.5582, 0.737], ["N", 0.639, 0.0107, 0.7026], ["Y", 0.7452, 0.626, 0.8751], ["O", 0.1399, 0.3453, 0.9614], ["Y", 0.7503, 0.905, 0.7332], ["O", 0.9211, 0.3712, 0.8882], ["O", 0.892, 0.6251, 0.8415], ["Y", 0.8503, 0.4553, 0.6725], ["Y", 0.1755, 0.4648, 0.8021], ["N", 0.9869, 0.3763, 0.704], ["O", 0.3428, 0.4305, 0.6992], ["O", 0.6305, 0.3088, 0.8298], ["N", 0.2315, 0.7713, 0.9006], ["O", 0.307, 0.652, 0.6483], ["N", 0.0967, 0.9051, 0.649], ["N", 0.9019, 0.4731, 0.7539], ["Y", 0.4228, 0.2386, 0.8636], ["O", 0.0929, 0.9034, 0.8019], ["N", 0.2082, 0.8356, 0.9611], ["N", 0.2985, 0.4731, 0.9058], ["O", 0.9357, 0.9991, 0.696], ["O", 0.8198, 0.8471, 0.891], ["Y", 0.2302, 0.8218, 0.8145], ["O", 0.3956, 0.2307, 0.7899], ["Y", 0.4128, 0.5792, 0.7361], ["Y", 0.8709, 0.7885, 0.8091], ["Y", 0.7321, 0.2276, 0.8632], ["O", 0.369, 0.0285, 0.8411], ["O", 0.374, 0.7596, 0.8392], ["N", 0.0866, 0.2417, 0.6509], ["Y", 0.0436, 0.5834, 0.8697], ["O", 0.9114, 0.3049, 0.8298], ["O", 0.4124, 0.5661, 0.8052], ["O", 0.5625, 0.2051, 0.8928], ["Y", 0.3941, 0.5706, 0.8604], ["Y", 0.5184, 0.1226, 0.7995], ["O", 0.5362, 0.7908, 0.7532], ["O", 0.0853, 0.6012, 0.8078], ["Y", 0.4215, 0.2533, 0.7399], ["Y", 0.4415, 0.8937, 0.8757], ["O", 0.7778, 0.8898, 0.7824], ["Y", 0.175, 0.1271, 0.8101], ["Nb", 0.2105, 0.695, 0.9397], ["O", 0.7312, 0.8862, 0.6492], ["N", 0.7538, 0.2408, 0.6456], ["Y", 0.5417, 0.8033, 0.8029], ["Y", 0.5356, 0.4568, 0.8043], ["Y", 0.1855, 0.4553, 0.6722], ["Y", 0.5312, 0.3115, 0.9333], ["Y", 0.854, 0.453, 0.8038], ["Y", 0.8494, 0.5969, 0.9427], ["Y", 0.5087, 0.6362, 0.9313], ["Y", 0.1919, 0.7584, 0.669], ["Y", 0.5138, 0.7956, 0.6688], ["O", 0.8201, 0.1308, 0.9597], ["Y", 0.1732, 0.1166, 0.6746], ["N", 0.2893, 0.7045, 0.7079], ["Y", 0.9269, 0.3236, 0.9354], ["O", 0.6774, 0.807, 0.9577], ["O", 0.6486, 0.5439, 0.9181], ["N", 0.6801, 0.6856, 0.7074], ["Y", 0.8503, 0.1114, 0.6717], ["O", 0.2152, 0.1555, 0.7221], ["O", 0.3644, 0.1435, 0.9609], ["N", 0.4306, 0.9353, 0.6511], ["N", 0.0316, 0.5421, 0.9553], ["O", 0.8676, 0.1288, 0.7466], ["O", 0.5208, 0.7554, 0.8894], ["Nb", 0.0534, 0.5451, 0.7273], ["O", 0.3611, 0.6806, 0.9593], ["O", 0.9165, 0.6239, 0.9007], ["O", 0.7309, 0.2203, 0.7834], ["O", 0.4467, 0.4439, 0.9593], ["O", 0.4027, 0.8933, 0.785], ["O", 0.5185, 0.4686, 0.7541], ["O", 0.7754, 0.5915, 0.6488], ["O", 0.6818, 0.753, 0.8377], ["O", 0.5317, 0.4719, 0.8548], ["O", 0.7537, 0.5827, 0.7872], ["Y", 0.8671, 0.7897, 0.6753], ["O", 0.3898, 0.2122, 0.6537], ["Y", 0.1992, 0.9908, 0.9321], ["Y", 0.55, 0.1372, 0.6725], ["N", 0.0364, 0.2027, 0.9112], ["O", 0.5028, 0.5847, 0.6454], ["O", 0.0416, 0.5401, 0.6479], ["N", 0.0158, 0.9661, 0.9553], ["Y", 0.8515, 0.9846, 0.9311], ["Nb", 0.2188, 0.3089, 0.9266], ["Nb", 0.7674, 0.9321, 0.8603], ["O", 0.7424, 0.0538, 0.887], ["O", 0.2441, 0.2619, 0.8471], ["O", 0.1737, 0.4843, 0.8513], ["N", 0.0919, 0.2414, 0.787], ["Y", 0.0547, 0.2672, 0.8643], ["O", 0.1936, 0.4879, 0.7518], ["Y", 0.749, 0.2378, 0.7363], ["O", 0.3133, 0.2077, 0.9084], ["Y", 0.4336, 0.897, 0.7357], ["Y", 0.0895, 0.2539, 0.7394], ["Y", 0.5454, 0.4779, 0.6778], ["N", 0.7285, 0.3693, 0.9565], ["N", 0.6438, 0.3589, 0.7048], ["O", 0.6527, 0.0014, 0.8319], ["O", 0.5058, 0.1182, 0.7464]]}, "structure_after_r2scan": {"lattice_angstrom": [[9.567, 5.524, 0.0], [-9.567, 5.524, 0.0], [0.0, 0.0, 46.092]], "sites_fractional": [["Ga", 0.0062, 0.5104, 0.6081], ["Ga", 0.1532, 0.8519, 0.6087], ["Ga", 0.0058, 0.9927, 0.6107], ["Ga", 0.1451, 0.3141, 0.6113], ["Ga", 0.3259, 0.663, 0.6088], ["Ga", 0.3423, 0.1772, 0.612], ["Ga", 0.4959, 0.5139, 0.6089], ["Ga", 0.6771, 0.8435, 0.6091], ["Ga", 0.4781, 0.9845, 0.6111], ["Ga", 0.6711, 0.3204, 0.609], ["Ga", 0.8184, 0.6527, 0.6085], ["Ga", 0.8193, 0.1775, 0.608], ["N", 0.1679, 0.6828, 0.5953], ["N", 0.3271, 0.007, 0.5949], ["N", 0.1691, 0.1632, 0.5962], ["N", 0.3163, 0.4896, 0.5957], ["N", 0.4995, 0.8286, 0.5963], ["N", 0.5086, 0.3441, 0.5977], ["N", 0.6658, 0.6729, 0.5941], ["N", 0.8432, 0.014, 0.5966], ["N", 0.6459, 0.1494, 0.5923], ["N", 0.831, 0.4936, 0.595], ["N", 0.9801, 0.822, 0.5927], ["N", 0.9938, 0.3371, 0.5948], ["Ga", 0.1673, 0.6697, 0.5527], ["Ga", 0.3333, 0.0016, 0.5528], ["Ga", 0.1677, 0.1663, 0.5534], ["Ga", 0.3303, 0.498, 0.5531], ["Ga", 0.5005, 0.8334, 0.5533], ["Ga", 0.5011, 0.3345, 0.5537], ["Ga", 0.6671, 0.668, 0.5522], ["Ga", 0.8357, 0.0023, 0.5533], ["Ga", 0.6637, 0.1642, 0.5514], ["Ga", 0.8331, 0.4993, 0.5524], ["Ga", 0.9975, 0.8319, 0.5516], ["Ga", 1.0, 0.334, 0.5526], ["N", 0.0, 0.5, 0.5385], ["N", 0.1667, 0.8333, 0.5385], ["N", 0.0, 0.0, 0.5385], ["N", 0.1667, 0.3333, 0.5385], ["N", 0.3333, 0.6667, 0.5385], ["N", 0.3333, 0.1667, 0.5385], ["N", 0.5, 0.5, 0.5385], ["N", 0.6667, 0.8333, 0.5385], ["N", 0.5, 0.0, 0.5385], ["N", 0.6667, 0.3333, 0.5385], ["N", 0.8333, 0.6667, 0.5385], ["N", 0.8333, 0.1667, 0.5385], ["Ga", 0.0, 0.5, 0.496], ["Ga", 0.1667, 0.8333, 0.496], ["Ga", 0.0, 0.0, 0.496], ["Ga", 0.1667, 0.3333, 0.496], ["Ga", 0.3333, 0.6667, 0.496], ["Ga", 0.3333, 0.1667, 0.496], ["Ga", 0.5, 0.5, 0.496], ["Ga", 0.6667, 0.8333, 0.496], ["Ga", 0.5, 0.0, 0.496], ["Ga", 0.6667, 0.3333, 0.496], ["Ga", 0.8333, 0.6667, 0.496], ["Ga", 0.8333, 0.1667, 0.496], ["N", 0.1667, 0.6667, 0.4821], ["N", 0.3333, 1.0, 0.4821], ["N", 0.1667, 0.1667, 0.4821], ["N", 0.3333, 0.5, 0.4821], ["N", 0.5, 0.8333, 0.4821], ["N", 0.5, 0.3333, 0.4821], ["N", 0.6667, 0.6667, 0.4821], ["N", 0.8333, 1.0, 0.4821], ["N", 0.6667, 0.1667, 0.4821], ["N", 0.8333, 0.5, 0.4821], ["N", 0.0, 0.8333, 0.4821], ["N", 1.0, 0.3333, 0.4821], ["Ga", 0.1667, 0.6667, 0.4397], ["Ga", 0.3333, 1.0, 0.4397], ["Ga", 0.1667, 0.1667, 0.4397], ["Ga", 0.3333, 0.5, 0.4397], ["Ga", 0.5, 0.8333, 0.4397], ["Ga", 0.5, 0.3333, 0.4397], ["Ga", 0.6667, 0.6667, 0.4397], ["Ga", 0.8333, 1.0, 0.4397], ["Ga", 0.6667, 0.1667, 0.4397], ["Ga", 0.8333, 0.5, 0.4397], ["Ga", 0.0, 0.8333, 0.4397], ["Ga", 1.0, 0.3333, 0.4397], ["N", 0.0, 0.5, 0.4258], ["N", 0.1667, 0.8333, 0.4258], ["N", 0.0, 0.0, 0.4258], ["N", 0.1667, 0.3333, 0.4258], ["N", 0.3333, 0.6667, 0.4258], ["N", 0.3333, 0.1667, 0.4258], ["N", 0.5, 0.5, 0.4258], ["N", 0.6667, 0.8333, 0.4258], ["N", 0.5, 0.0, 0.4258], ["N", 0.6667, 0.3333, 0.4258], ["N", 0.8333, 0.6667, 0.4258], ["N", 0.8333, 0.1667, 0.4258], ["Ga", 0.0, 0.5, 0.3833], ["Ga", 0.1667, 0.8333, 0.3833], ["Ga", 0.0, 0.0, 0.3833], ["Ga", 0.1667, 0.3333, 0.3833], ["Ga", 0.3333, 0.6667, 0.3833], ["Ga", 0.3333, 0.1667, 0.3833], ["Ga", 0.5, 0.5, 0.3833], ["Ga", 0.6667, 0.8333, 0.3833], ["Ga", 0.5, 0.0, 0.3833], ["Ga", 0.6667, 0.3333, 0.3833], ["Ga", 0.8333, 0.6667, 0.3833], ["Ga", 0.8333, 0.1667, 0.3833], ["N", 0.1667, 0.6667, 0.3695], ["N", 0.3333, 1.0, 0.3695], ["N", 0.1667, 0.1667, 0.3695], ["N", 0.3333, 0.5, 0.3695], ["N", 0.5, 0.8333, 0.3695], ["N", 0.5, 0.3333, 0.3695], ["N", 0.6667, 0.6667, 0.3695], ["N", 0.8333, 1.0, 0.3695], ["N", 0.6667, 0.1667, 0.3695], ["N", 0.8333, 0.5, 0.3695], ["N", 0.0, 0.8333, 0.3695], ["N", 1.0, 0.3333, 0.3695], ["H", 0.3333, 1.0, 0.3473], ["H", 0.1667, 0.1667, 0.3473], ["H", 0.3333, 0.5, 0.3473], ["H", 0.5, 0.8333, 0.3473], ["H", 0.6667, 0.6667, 0.3473], ["H", 0.6667, 0.1667, 0.3473], ["H", 0.8333, 0.5, 0.3473], ["H", 0.0, 0.8333, 0.3473], ["H", 1.0, 0.3333, 0.3473], ["Ga", 0.0092, 0.5078, 0.9966], ["Ga", 0.1749, 0.8334, 0.0004], ["Ga", 0.0063, 0.9959, 0.9948], ["Ga", 0.1652, 0.3342, 0.9999], ["Ga", 0.3396, 0.6662, 0.9997], ["Ga", 0.3398, 0.1669, 0.9998], ["Ga", 0.4921, 0.4869, 0.9981], ["Ga", 0.6741, 0.8339, 0.9971], ["Ga", 0.5019, 0.0009, 0.0064], ["Ga", 0.6792, 0.3379, 0.9955], ["Ga", 0.8359, 0.669, 0.0098], ["Ga", 0.8348, 0.1603, 0.9988], ["N", 0.174, 0.6663, 0.0142], ["N", 0.3361, 0.0004, 0.0157], ["N", 0.1696, 0.1665, 0.0123], ["N", 0.335, 0.4995, 0.0141], ["N", 0.5073, 0.8347, 0.0131], ["N", 0.5089, 0.3324, 0.0133], ["N", 0.6625, 0.6614, 0.0129], ["N", 0.8395, 0.9959, 0.0129], ["N", 0.6709, 0.1679, 0.0131], ["N", 0.8416, 0.503, 0.014], ["N", 0.0076, 0.8344, 0.0144], ["N", 0.9965, 0.3345, 0.013], ["Ga", 0.1669, 0.6656, 0.056], ["Ga", 0.3327, 0.0006, 0.0575], ["Ga", 0.1665, 0.1665, 0.055], ["Ga", 0.3331, 0.4994, 0.056], ["Ga", 0.5008, 0.8321, 0.0564], ["Ga", 0.5016, 0.3334, 0.0553], ["Ga", 0.6629, 0.6656, 0.0565], ["Ga", 0.8349, 0.9996, 0.0551], ["Ga", 0.6691, 0.169, 0.0561], ["Ga", 0.8346, 0.4975, 0.0566], ["Ga", 0.0036, 0.8369, 0.057], ["Ga", 0.9995, 0.3339, 0.0553], ["N", 0.0, 0.5, 0.0702], ["N", 0.1667, 0.8333, 0.0702], ["N", 0.0, 0.0, 0.0702], ["N", 0.1667, 0.3333, 0.0702], ["N", 0.3333, 0.6667, 0.0702], ["N", 0.3333, 0.1667, 0.0702], ["N", 0.5, 0.5, 0.0702], ["N", 0.6667, 0.8333, 0.0702], ["N", 0.5, 0.0, 0.0702], ["N", 0.6667, 0.3333, 0.0702], ["N", 0.8333, 0.6667, 0.0702], ["N", 0.8333, 0.1667, 0.0702], ["Ga", 0.0, 0.5, 0.1127], ["Ga", 0.1667, 0.8333, 0.1127], ["Ga", 0.0, 0.0, 0.1127], ["Ga", 0.1667, 0.3333, 0.1127], ["Ga", 0.3333, 0.6667, 0.1127], ["Ga", 0.3333, 0.1667, 0.1127], ["Ga", 0.5, 0.5, 0.1127], ["Ga", 0.6667, 0.8333, 0.1127], ["Ga", 0.5, 0.0, 0.1127], ["Ga", 0.6667, 0.3333, 0.1127], ["Ga", 0.8333, 0.6667, 0.1127], ["Ga", 0.8333, 0.1667, 0.1127], ["N", 0.1667, 0.6667, 0.1266], ["N", 0.3333, 1.0, 0.1266], ["N", 0.1667, 0.1667, 0.1266], ["N", 0.3333, 0.5, 0.1266], ["N", 0.5, 0.8333, 0.1266], ["N", 0.5, 0.3333, 0.1266], ["N", 0.6667, 0.6667, 0.1266], ["N", 0.8333, 1.0, 0.1266], ["N", 0.6667, 0.1667, 0.1266], ["N", 0.8333, 0.5, 0.1266], ["N", 0.0, 0.8333, 0.1266], ["N", 1.0, 0.3333, 0.1266], ["Ga", 0.1667, 0.6667, 0.169], ["Ga", 0.3333, 1.0, 0.169], ["Ga", 0.1667, 0.1667, 0.169], ["Ga", 0.3333, 0.5, 0.169], ["Ga", 0.5, 0.8333, 0.169], ["Ga", 0.5, 0.3333, 0.169], ["Ga", 0.6667, 0.6667, 0.169], ["Ga", 0.8333, 1.0, 0.169], ["Ga", 0.6667, 0.1667, 0.169], ["Ga", 0.8333, 0.5, 0.169], ["Ga", 0.0, 0.8333, 0.169], ["Ga", 1.0, 0.3333, 0.169], ["N", 0.0, 0.5, 0.1829], ["N", 0.1667, 0.8333, 0.1829], ["N", 0.0, 0.0, 0.1829], ["N", 0.1667, 0.3333, 0.1829], ["N", 0.3333, 0.6667, 0.1829], ["N", 0.3333, 0.1667, 0.1829], ["N", 0.5, 0.5, 0.1829], ["N", 0.6667, 0.8333, 0.1829], ["N", 0.5, 0.0, 0.1829], ["N", 0.6667, 0.3333, 0.1829], ["N", 0.8333, 0.6667, 0.1829], ["N", 0.8333, 0.1667, 0.1829], ["Ga", 0.0, 0.5, 0.2254], ["Ga", 0.1667, 0.8333, 0.2254], ["Ga", 0.0, 0.0, 0.2254], ["Ga", 0.1667, 0.3333, 0.2254], ["Ga", 0.3333, 0.6667, 0.2254], ["Ga", 0.3333, 0.1667, 0.2254], ["Ga", 0.5, 0.5, 0.2254], ["Ga", 0.6667, 0.8333, 0.2254], ["Ga", 0.5, 0.0, 0.2254], ["Ga", 0.6667, 0.3333, 0.2254], ["Ga", 0.8333, 0.6667, 0.2254], ["Ga", 0.8333, 0.1667, 0.2254], ["N", 0.1667, 0.6667, 0.2393], ["N", 0.3333, 1.0, 0.2393], ["N", 0.1667, 0.1667, 0.2393], ["N", 0.3333, 0.5, 0.2393], ["N", 0.5, 0.8333, 0.2393], ["N", 0.5, 0.3333, 0.2393], ["N", 0.6667, 0.6667, 0.2393], ["N", 0.8333, 1.0, 0.2393], ["N", 0.6667, 0.1667, 0.2393], ["N", 0.8333, 0.5, 0.2393], ["N", 0.0, 0.8333, 0.2393], ["N", 1.0, 0.3333, 0.2393], ["H", 0.3333, 1.0, 0.2614], ["H", 0.1667, 0.1667, 0.2614], ["H", 0.3333, 0.5, 0.2614], ["H", 0.5, 0.8333, 0.2614], ["H", 0.6667, 0.6667, 0.2614], ["H", 0.6667, 0.1667, 0.2614], ["H", 0.8333, 0.5, 0.2614], ["H", 0.0, 0.8333, 0.2614], ["H", 1.0, 0.3333, 0.2614], ["N", 0.962, 0.6522, 0.7028], ["N", 0.9156, 0.0219, 0.8377], ["Y", 0.847, 0.1258, 0.7973], ["Y", 0.742, 0.5645, 0.7372], ["N", 0.6261, 0.0139, 0.7022], ["Y", 0.7325, 0.6254, 0.8739], ["O", 0.1424, 0.352, 0.9614], ["Y", 0.7346, 0.9091, 0.733], ["O", 0.9142, 0.3744, 0.888], ["O", 0.8774, 0.6315, 0.8402], ["Y", 0.8381, 0.4617, 0.672], ["Y", 0.1562, 0.4611, 0.8028], ["N", 0.9678, 0.3785, 0.7034], ["O", 0.3326, 0.4478, 0.7], ["O", 0.619, 0.3099, 0.8312], ["N", 0.2215, 0.7688, 0.9007], ["O", 0.3035, 0.6579, 0.6489], ["N", 0.0857, 0.9157, 0.6467], ["N", 0.8903, 0.4815, 0.7542], ["Y", 0.4103, 0.2388, 0.8629], ["O", 0.0747, 0.8992, 0.7991], ["N", 0.2171, 0.8462, 0.9609], ["N", 0.3058, 0.4838, 0.9062], ["O", 0.9284, 0.0091, 0.696], ["O", 0.805, 0.8437, 0.8907], ["Y", 0.2145, 0.824, 0.8138], ["O", 0.3859, 0.2365, 0.7898], ["Y", 0.3919, 0.5789, 0.7393], ["Y", 0.8542, 0.7931, 0.809], ["Y", 0.7246, 0.2272, 0.863], ["O", 0.3457, 0.0296, 0.8389], ["O", 0.3598, 0.7655, 0.8394], ["N", 0.0805, 0.2518, 0.6511], ["Y", 0.0359, 0.5827, 0.868], ["O", 0.9029, 0.3073, 0.8292], ["O", 0.3955, 0.5716, 0.8016], ["O", 0.5354, 0.1695, 0.8908], ["Y", 0.3874, 0.5856, 0.8613], ["Y", 0.5059, 0.127, 0.7996], ["O", 0.5191, 0.7949, 0.7523], ["O", 0.071, 0.6001, 0.8114], ["Y", 0.4115, 0.2577, 0.7398], ["Y", 0.4282, 0.9075, 0.8758], ["O", 0.7562, 0.893, 0.7823], ["Y", 0.1619, 0.1221, 0.8092], ["Nb", 0.2096, 0.7001, 0.9398], ["O", 0.7227, 0.8946, 0.6492], ["N", 0.7438, 0.2466, 0.6454], ["Y", 0.5266, 0.8079, 0.8027], ["Y", 0.5191, 0.4627, 0.8039], ["Y", 0.1738, 0.4632, 0.6727], ["Y", 0.5267, 0.3136, 0.933], ["Y", 0.8396, 0.4582, 0.8041], ["Y", 0.8462, 0.599, 0.9408], ["Y", 0.5104, 0.6451, 0.9309], ["Y", 0.1856, 0.7651, 0.6683], ["Y", 0.5121, 0.8049, 0.6689], ["O", 0.8226, 0.136, 0.9594], ["Y", 0.1635, 0.1246, 0.674], ["N", 0.2598, 0.7067, 0.7092], ["Y", 0.9272, 0.3284, 0.9347], ["O", 0.6771, 0.8139, 0.9577], ["O", 0.6414, 0.542, 0.9172], ["N", 0.6729, 0.6952, 0.7071], ["Y", 0.8431, 0.1234, 0.6727], ["O", 0.2083, 0.1668, 0.721], ["O", 0.3604, 0.1504, 0.9611], ["N", 0.4218, 0.94, 0.651], ["N", 0.0285, 0.5483, 0.9548], ["O", 0.8526, 0.1327, 0.7466], ["O", 0.5166, 0.775, 0.8898], ["Nb", 0.0369, 0.5507, 0.7265], ["O", 0.3591, 0.6812, 0.9592], ["O", 0.9045, 0.6207, 0.8986], ["O", 0.7184, 0.226, 0.7836], ["O", 0.4498, 0.4504, 0.9592], ["O", 0.3894, 0.8975, 0.7848], ["O", 0.506, 0.4722, 0.7533], ["O", 0.7749, 0.603, 0.6485], ["O", 0.6589, 0.7519, 0.8373], ["O", 0.5137, 0.4738, 0.8539], ["O", 0.7363, 0.5845, 0.7872], ["Y", 0.861, 0.7946, 0.6763], ["O", 0.3794, 0.2128, 0.6535], ["Y", 0.1979, 0.9966, 0.9323], ["Y", 0.5403, 0.1427, 0.6728], ["N", 0.0404, 0.2099, 0.9115], ["O", 0.4997, 0.588, 0.6451], ["O", 0.0345, 0.5465, 0.6479], ["N", 0.01, 0.9607, 0.9551], ["Y", 0.8525, 0.9907, 0.9304], ["Nb", 0.2229, 0.319, 0.9264], ["Nb", 0.7544, 0.9328, 0.8602], ["O", 0.7698, 0.0757, 0.8867], ["O", 0.2233, 0.2426, 0.8478], ["O", 0.1666, 0.4795, 0.8517], ["N", 0.0794, 0.2387, 0.7865], ["Y", 0.04, 0.2586, 0.8645], ["O", 0.1712, 0.4862, 0.7522], ["Y", 0.7368, 0.244, 0.7365], ["O", 0.3127, 0.2134, 0.9085], ["Y", 0.4178, 0.9011, 0.7357], ["Y", 0.0743, 0.2551, 0.7392], ["Y", 0.533, 0.4878, 0.68], ["N", 0.7242, 0.3709, 0.9559], ["N", 0.6317, 0.3637, 0.7048], ["O", 0.6388, 0.0081, 0.8339], ["O", 0.4936, 0.1215, 0.7464]]}, "definitions": "The barrier for holes is the channel's valence edge less the insulator's, and that for electrons is the insulator's conduction edge less the channel's. By our own rule, the glass's valence edge passes over one filled level for every 20 anions, which in oxides usually puts it 0.2 to 0.7 eV under the highest, and with nitrogen can put it further. Its conduction edge passes over up to as many empty levels that are spread over fewer than ten atoms.", "run_times": ["r²SCAN and HSE06 on the channel's crystal (4 atoms): 11 s on 16 vCPUs (Intel Xeon).", "melt, quench and vibrations of the glass with PET-MAD, 6 runs (98 atoms): 1,819 to 2,368 s each on 4 vCPUs (AMD EPYC).", "r²SCAN relaxation of the glass in the DFT code, 6 runs (98 atoms): 148 to 951 s each on 16 vCPUs (Intel Xeon).", "levels of the glass in the DFT code, once with HSE06 and twice with dielectric-dependent PBE0, 6 runs (98 atoms): 269 to 568 s each on 16 vCPUs (Intel Xeon).", "melt and quench of the insulator on the channel with PET-MAD, 10 runs (276 atoms): 1,050 to 1,590 s each on 16 vCPUs (AMD EPYC).", "r²SCAN relaxation of the stack in the DFT code, 10 runs (366 atoms): 357 to 1,504 s each on 16 vCPUs (AMD EPYC, Intel Xeon)."]}